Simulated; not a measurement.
{"formula": "HgSe", "space_group": "P6_3/m", "property": "orbital make-up of the electronic states", "method": {"name": "r²SCAN+rVV10, with Löwdin's projections of the states", "program": "our DFT code", "known_error": "In our tests on 61 crystals, our DFT code and VASP agreed within 0.05 eV on a centre and 1 point on a share nine times in ten, but another choice of orbitals often changes a share by 10 to 60% of itself, and typically moves a centre by 0.1 eV, or by 0.3 for an early metal's d and 0.7 for a metal's p."}, "notes": ["Our DFT code projects the states on free atoms' orbitals, made orthogonal by Löwdin's method, and our own script averages over energy, so counts and shares are approximate.", "A shell's centre is the mean energy of the middle 80% of its filled states, over all its element's atoms, and its marks are the means around their 10% and 90% points. Its count includes its share of the bonds, so a formally empty shell has one too.", "Energies are from the Fermi level, and states are counted down to −17 eV. A shell may have gaps between its marks, so its centre is a mean and needn't be a level. Weight in a distant band can pull a mark far out, and the centre too.", "Densities of states are of both spins, and are converged to about 5%, except beside narrow peaks and in dips. Those at the Fermi level are averaged over about 0.1 eV, so beside a steep edge they take in its tail.", "The rest of the states lies in shells that aren't named, such as most elements' outer s, or in no orbital, as between the atoms. Most metals' empty p shells aren't projected on, so their neighbours' counts and shares take in part of that weight.", "These states are calculated without spin–orbit coupling, which would split Hg 5d and Se 4p."], "caution": "The crystal's structure or ground state is in some doubt; see the notes after the results.", "values": {"filled_shells": {"Hg 5d": {"electrons_per_atom": 9.9, "centre_eV": -6.91, "lower_mark_eV": -7.5, "upper_mark_eV": -5.9}, "Se 4p": {"electrons_per_atom": 4.9, "centre_eV": -2.66, "lower_mark_eV": -6.4, "upper_mark_eV": -1.1}}, "states_at_the_fermi_level_per_eV_per_atom": 0.008, "mean_states_per_eV_per_atom_in_ranges_from_the_fermi_level": {"−1.5 to 0 eV": 0.48, "−0.3 to 0 eV": 0.048, "0 to 0.3 eV": 0.004, "0 to 1.5 eV": 0.039}, "shares_at_the_fermi_level_percent": {"Se 4p": 78, "Hg 5d": 11, "the rest": 10}, "states_at_the_fermi_level_per_eV_per_atom_of_its_element": {"Hg 5d": 0.002, "Se 4p": 0.013}}, "structure": {"cell": {"a": 10.662, "c": 4.218}, "sites": [["Hg", "6h", 0.0578, 0.361, 0.25], ["Se", "6h", 0.1037, 0.6767, 0.25]], "relaxed_in": "r²SCAN+rVV10", "starting_structure": "a calculated one from the Alexandria database"}, "ground_state": {"method": "r²SCAN+rVV10", "program": "our DFT code", "energy_above_hull_meV_per_atom": 121, "magnetic_order": "none"}, "notes_on_the_results": {"notes": ["Within 1.5 eV of the Fermi level the density of states, per eV and atom and averaged over about 0.1 eV, is highest (1.16) at the lower end of that range. Within 1.5 eV of the Fermi level it is lowest (0.003) at +0.05 eV.", "The remaining notes are on the crystal's structure and ground state.", "The crystal lies 121 meV per atom above another structure of this formula, one from the Materials Project in space group P3_221.", "Another structure of this formula, a measured one (COD 9000047) in space group F-43m, lies 96 meV per atom below the crystal.", "The ground state's bands, in r²SCAN+rVV10, touch or overlap only slightly, and that functional can close a real gap."]}, "run_times": {"this_property": ["Our DFT code, r²SCAN+rVV10 single point with density of states (12 atoms, 144 k-points, 784-point k-mesh for the density of states): 29 s on 16 vCPUs (AMD EPYC)."]}}